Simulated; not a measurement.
{"formula": "C8H16Cl2N4O2", "space_group": "P2_1", "property": "spin–orbit splittings at the band edges", "method": {"name": "r²SCAN with spin–orbit coupling", "program": "dft", "known_error": "In our tests on 11 semiconductors with no atom heavier than tellurium, r²SCAN's split-off energies were typically 5% under the measured ones (in Carrier and Wei, arXiv:cond-mat/0403409), while its gaps are usually too narrow, and its spin splittings have had only one test against measurement (Sakano et al., arXiv:1205.3005)."}, "notes": ["The bands, and so the gap, were made self-consistent with spin–orbit coupling, with no atom moved.", "Coordinates of k are in the reciprocal axes of the conventional cell.", "The remaining notes are on the crystal's structure and ground state.", "In a crystal of molecules, the gap in r²SCAN+rVV10 was typically 35 to 45% narrower than by G₀W₀ in our tests."], "structure": {"cell": {"a": 6.748, "b": 6.519, "c": 13.076, "beta": 92.42}, "sites": [["C", "2a", 0.0634, 0.0112, 0.3071], ["C", "2a", 0.2283, 0.1102, 0.2497], ["C", "2a", 0.3078, 0.0342, 0.6718], ["C", "2a", 0.3388, 0.0582, 0.9889], ["C", "2a", 0.385, 0.0153, 0.4052], ["C", "2a", 0.3997, 0.0688, 0.0906], ["C", "2a", 0.4135, 1, 0.2914], ["C", "2a", 0.4032, 0.5527, 0.8524], ["H", "2a", 0.0121, 0.8686, 0.2711], ["H", "2a", 0.0614, 0.6115, 0.6794], ["H", "2a", 0.0313, 0.0705, 0.9273], ["H", "2a", 0.0503, 0.0248, 0.7358], ["H", "2a", 0.0964, 0.0275, 0.468], ["H", "2a", 0.1588, 0.8008, 0.4212], ["H", "2a", 0.24, 0.2746, 0.2662], ["H", "2a", 0.2811, 0.1737, 0.626], ["H", "2a", 0.2801, 0.8997, 0.623], ["H", "2a", 0.2979, 0.6623, 0.8817], ["H", "2a", 0.3438, 0.3978, 0.8635], ["H", "2a", 0.4044, 0.8386, 0.2672], ["H", "2a", 0.4055, 0.1719, 0.4327], ["H", "2a", 0.4221, 0.0431, 0.9206], ["H", "2a", 0.4624, 0.0303, 0.6995], ["H", "2a", 0.4732, 0.9088, 0.452], ["O", "2a", 0.1888, 0.0306, 0.7589], ["O", "2a", 0.4157, 0.5929, 0.7453], ["N", "2a", 0.0694, 0.0899, 0.0796], ["N", "2a", 0.1392, 0.0716, 0.9881], ["N", "2a", 0.1691, 0.9599, 0.4087], ["N", "2a", 0.2287, 0.0858, 0.1404], ["Cl", "2a", 0.1636, 0.4976, 0.4378], ["Cl", "2a", 0.2356, 0.5832, 0.1411]], "relaxed_in": "r²SCAN+rVV10", "starting_structure": "a measured one from the Crystallography Open Database"}, "values": {"r²SCAN_gap_without_the_coupling_eV": 3.74, "r²SCAN_gap_with_the_coupling_eV": 3.72, "valence_top_at": "near k = (0, 0.17, 0)", "conduction_bottom_at": "zone-boundary point k = (0.5, 0, 0)", "valence_spin_splitting_meV": 1, "conduction_spin_splitting_meV": 0, "conduction_spin_splitting_coefficient_α_eV_Å": "under 0.05"}, "ground_state": {"method": "r²SCAN+rVV10", "program": "dft", "energy_above_hull_meV_per_atom": 264, "magnetic_order": "none"}, "notes_on_the_results": {"notes": ["Without the coupling, neither edge is a threefold level that lies clear of the other bands, so no split-off energy is given.", "Spins at the valence edge: the band's two branches lie 1.1 meV apart. The edge lies 0.161 Å⁻¹ from Γ, where time reversal makes them meet, and 24 meV higher than the band there. That is more than the splitting, so the edge has been moved by something else, and no linear coefficient describes it.", "Spins at the conduction edge: the band's two branches lie within 1 meV of each other. Near the zone-boundary point k = (0.5, 0, 0) they have no splitting that is linear in k, or one with a coefficient under 0.05 eV Å."]}, "run_times": {"this_property": ["r²SCAN single point, 2 runs (64 atoms): 13 s (18 k-points) and 40 s (64 k-points) on 16 vCPUs (Intel Xeon).", "r²SCAN single point with band energies, 3 runs (64 atoms, 18 k-points): from 15 s (bands at 30 k-points) to 20 s (bands at 58 k-points) on 16 vCPUs (AMD EPYC), summing to 52 s.", "r²SCAN+SOC single point with band energies (64 atoms, 18 k-points, with a search for the band edges over many further k-points): 92 s on 16 vCPUs (AMD EPYC).", "Together these used 53 vCPU-minutes."]}}